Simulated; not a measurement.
{"formula": "Ba2Cu3O2Se2", "space_group": "I4/mmm", "property": "plasma frequency and Fermi velocity", "method": {"name": "r²SCAN", "program": "The DFT code and BoltzTraP2 26.3.1", "known_error": "In our tests on 28 metals, its plasma frequencies missed the measured ones by 13% in the median and were mostly too high, most of all in the magnets Fe and FeSn, at 1.7 and 2.6 times the measured."}, "notes": ["BoltzTraP2 interpolated the bands from 290 irreducible k-points. The sums over the Fermi surface are at 300 K, without spin–orbit coupling. The plasma frequency is Drude's, unscreened. All electrons are taken to have one mean free path λ, which isn't calculated. Correlations that make electrons heavier are left out.", "These are the figures of the magnetic order that is given, and can change much with that order.", "The remaining notes are on the crystal's structure and ground state.", "r²SCAN binds monovalent Cu in oxides too weakly against divalent Cu and the metal, by about 0.1 eV for each Cu atom in our test against measurement. So it makes Cu₂O unstable against CuO and Cu, though the real one is stable."], "caution": "Some of these results are doubtful; see the notes after them.", "structure": {"cell": {"a": 4.062, "c": 20.088}, "sites": [["Ba", "4e", 0, 0, 0.4105], ["Cu", "2a", 0, 0, 0], ["Cu", "4d", 0, 0.5, 0.25], ["O", "4c", 0, 0.5, 0], ["Se", "4e", 0, 0, 0.1782]], "relaxed_in": "r²SCAN", "starting_structure": "a calculated one from the Alexandria database"}, "values": {"plasma_frequency_eV": 1.72, "rms_fermi_velocity_1e5_m_per_s": 2.92, "resistivity_times_mean_free_path_1e-16_ohm_m2": 53.6, "lowest_plasma_frequency_eV": 0.16, "highest_plasma_frequency_eV": 2.1, "resistivity_times_mean_free_path_along_best_axis_1e-16_ohm_m2": 35.9, "resistivity_times_mean_free_path_along_worst_axis_1e-16_ohm_m2": null}, "ground_state": {"method": "r²SCAN", "program": "dft", "energy_above_hull_meV_per_atom": 20, "magnetic_order": "antiferromagnetic"}, "notes_on_the_results": {"notes": ["The plasma frequency is 2.10 eV in the ab plane and 0.16 along c, with a root mean square of 1.72. On their own k-mesh, these sums have 0.24 states per eV and atom at the Fermi level.", "The resistivity times λ is 35.9 × 10⁻¹⁶ Ω m² in the ab plane and 3900 along c, with a harmonic mean of 53.6. A product of over 999 isn't given as a value, since it is only rough, and the k-mesh's noise can make it far too low.", "A plasma frequency under 0.2 eV may be mostly the k-mesh's noise.", "The remaining notes are on the crystal's structure and ground state.", "Only some starts reach its moments, and DFT often gives such a metal moments that the real one lacks, so this one's may not be real."]}, "run_times": {"this_property": ["r²SCAN single point with band energies, 5 runs (18 atoms, 280 k-points, spin-polarised): from 37 s (bands at 48 k-points) to 2.6 min (bands at 320 k-points) on 16 vCPUs (AMD EPYC), summing to 8.0 min.", "BoltzTraP2, band interpolation and Boltzmann transport, 3 runs (18 atoms): from 2 s (6 bands, 48 irreducible k-points) to 3 s (10 bands, 290 irreducible k-points) on 4 vCPUs (AMD EPYC), summing to 7 s.", "Together these used 2.1 vCPU-hours."]}}